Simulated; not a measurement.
{"step": "BH3* + Cl* → BH2* + HCl*", "covered_by": "Cl*, 8 in the cell, or 7.2 a nm²", "face": "Mo(321)", "about": "Part of a network of reactions for the thermal atomic layer deposition of Mo on itself. The slab was cut from the crystal at rev-vdW-DF2's lattice (a = 3.149 Å), and is 8.2 Å thick, with its lowest 45% of atoms held. It has narrow (110) terraces, between close-packed steps. In rev-vdW-DF2's tests of this slab with Cl, CO and an adatom, a finer k-mesh than the energies' moved an energy of adsorption by up to 0.02 eV (0.9%), a wider cell (where the site was the same) by 0.010 eV (0.5%), and more held layers by 0.007 eV (0.4%), where the percentages are of those energies' mean size.", "method": "Plane-wave PAW DFT in our DFT code. rev-vdW-DF2 made the structures and vibrations, from starts that learned potentials proposed, and r²SCAN+rVV10, optB88-vdW and RPBE are single points on those structures. optB88-vdW is close kin to rev-vdW-DF2, so their agreement shows little. RPBE has no dispersion, so it binds large fragments too weakly, to the slab and to each other. A star marks what is adsorbed. Energies are electronic, with no zero-point energy unless they say so. PET-MAD ran with D3 dispersion. The slab is Mo66, with its lowest 30 atoms held, in a cell of 1.11 nm² by 25 Å, with a dipole correction. Its k-mesh is 2×2 shifted for structures and 3×3 for energies, which are extrapolated from a Gaussian smearing of 0.2 eV. Each energy had a search for lower electronic states. rev-vdW-DF2's also tested for a magnet, and the other methods have spin only where it found one. In a bond or a structure the slab's atoms are marked (s) and the layer's (l), and z is from the slab's highest atom under the layer alone. Atoms count as bonded within 1.22 times the sum of their covalent radii plus 0.1 Å, and hollows of different stacking aren't told apart. Wavenumbers are with the slab held still, so by the reduced mass the stretch of a bond to one of its atoms is too low, by up to about half where that atom is much the lighter. The layer is held still too, so the stretch of a heavy atom's bond to one of its light atoms can be several times too low. The layer's copies are spectators, and whatever the equation names is added to them. Every structure has that same count, which stay whole on the slab but are arranged anew, and its energy is taken against the layer alone, as its own search arranged it, which needn't be the lowest way. What is added can squeeze the spectators into the rest of a small cell, which can cost more than on a wide face at this coverage. Only a metal atom that is added, bare or in a complex, may bond to spectators, and not if one of its ligands is their like. Any other bond to one counts as another species, and so as another step. Whether such a layer would form, or last at a process's temperature, isn't tested here. Each reactant and product is at its lowest found, in a cell of its own with the whole layer.", "the_layer_alone_in_rev-vdW-DF2": {"copies_by_their_bonds": {"Cl to 2 Mo": 5, "Cl to 3 Mo": 3}}, "search": "The learned potential PET-MAD began 36 scans and 80 guesses with the bonds half made, tried tops in 80 further arrangements of the spectators, and refined the lowest. DFT tried 2 of its lowest paths, and a lower one may exist. Moves between sites, of the spectators too, are taken to be faster than the step.", "known_errors": ["Against 15 barriers of small molecules on Ru, Rh, Ir and NiAl, derived from measurements (three are those of functionals that match molecular beams, one of them RPBE), the mean absolute error was 0.41 eV (46% of the mean size) in rev-vdW-DF2, 0.50 (55%) in r²SCAN+rVV10, 0.35 (39%) in optB88-vdW and 0.16 (18%) in RPBE. On average rev-vdW-DF2 put the 7 from the gas 0.56 eV (77%) too low, the 5 splittings on the surface 0.29 eV (31%) too low and the 3 recombinations 0.28 eV (22%) too high. In rev-vdW-DF2, 29 differences between them of over 0.2 eV (0.87 on average) were 58% off, and 86% had the right sign. So rev-vdW-DF2 missed our pass mark (0.2 eV and 25%, with differences under 50% off and 85% right in sign). RPBE met it. Trends between faces are barely tested. No measured case had a halogen, a precursor or a large ligand, or was on Mo or a silicide.", "That check is of clean faces. Among spectators only two values were checked, water's binding among O on Ru and CO's barrier to burning among O on Rh (with 0.44 of a layer, against the measured 0.5), and the mean absolute error was 0.18 eV (20% of the mean size) in rev-vdW-DF2, 0.33 (37%) in r²SCAN+rVV10, 0.18 (21%) in optB88-vdW and 0.27 (30%) in RPBE. These are too few for a pass.", "A lower arrangement may exist. A fragment that is no step's reactant has seldom had such a start.", "Of 161 random states and tops on covered faces, a search twice as long from another seed found one lower by over 0.1 eV for 29 (18%), by 1.12 eV at most, and only a higher one for 25. It found one for 1 of the 2 that had none.", "In 14 random cases with no spin in the narrower cells, VASP's r²SCAN+rVV10 gave the saddles' heights over their two ends within 0.008 eV of this program's on average (1.0% of their mean size), and 0.04 eV at worst."], "outcome": "The top is a saddle that was converged on DFT's forces, with a negative curvature along its mode. DFT relaxations from its two sides gave the structures before and after it. Those could stop at 0.05 eV/Å, so either may be a shelf and no true minimum.", "top_above_the_reactants_eV": {"covered": {"rev-vdW-DF2": 2.23, "r²SCAN+rVV10": 2.38, "optB88-vdW": 2.23, "RPBE": 1.95, "range": "0.43 eV, 20% of their mean size (0.15 eV without RPBE)"}, "clean": {"r²SCAN+rVV10": 3.08, "optB88-vdW": 2.86, "RPBE": 2.71}}, "top_above_the_products_eV": {"covered": {"rev-vdW-DF2": 0.69, "r²SCAN+rVV10": 0.7, "optB88-vdW": 0.76, "RPBE": 0.81, "range": "0.12 eV, 16% of their mean size (0.07 eV without RPBE)"}, "clean": {"r²SCAN+rVV10": 0.82, "optB88-vdW": 0.7, "RPBE": 0.63}}, "reaction_energy_eV": {"covered": {"rev-vdW-DF2": 1.54, "r²SCAN+rVV10": 1.69, "optB88-vdW": 1.47, "RPBE": 1.14, "range": "0.55 eV, 38% of their mean size (0.22 eV without RPBE)", "signs": "agree"}, "clean": {"rev-vdW-DF2": 2.14, "r²SCAN+rVV10": 2.27, "optB88-vdW": 2.16, "RPBE": 2.08}}, "rise_of_the_top_from_the_clean_face_eV": {"r²SCAN+rVV10": 0.61, "optB88-vdW": 0.75, "RPBE": 1.05, "signs": "agree"}, "rates": {"about": "By transition-state theory, at kT/h over the highest in free energy of the top and the two sides, with no tunnelling, diffusion or count of equivalent paths. Where two fragments meet, a constant is per site, and is to be multiplied by both coverages. The adsorbate's atoms vibrate harmonically on a rigid slab, with imaginary modes and those under 50 cm⁻¹ raised to that, which understates the entropy of what is loosely bound. They leave out the layer's own vibrations and the entropy of its arrangements.", "°C": [200, 300, 400], "forward": {"rev-vdW-DF2_zero_point_change_to_the_top_eV": -0.12, "rev-vdW-DF2_prefactor_over_the_top_at_300_°C_per_s": "5.7e+13", "log10_rate_constant_per_s": {"rev-vdW-DF2": [-8.8, -4.8, -2.0], "r²SCAN+rVV10": [-10.5, -6.2, -3.1], "optB88-vdW": [-8.8, -4.8, -2.0], "RPBE": [-5.8, -2.3, 0.2], "range": [4.7, 3.9, 3.3], "range_without_RPBE": [1.7, 1.4, 1.1]}}, "backward": {"rev-vdW-DF2_zero_point_change_to_the_top_eV": -0.09, "rev-vdW-DF2_prefactor_over_the_top_at_300_°C_per_s": "6.9e+11", "log10_rate_constant_per_s": {"rev-vdW-DF2": [5.4, 6.6, 7.4], "r²SCAN+rVV10": [5.4, 6.5, 7.3], "optB88-vdW": [4.7, 5.9, 6.8], "RPBE": [4.2, 5.5, 6.5], "range": [1.2, 1.1, 0.9], "range_without_RPBE": [0.7, 0.7, 0.6]}}}, "in_rev-vdW-DF2": {"apart": {"BH3*": "B to 4 Mo; H to 1 Mo (×3)", "Cl*": "Cl to 2 Mo", "BH2*": "B to 4 Mo; H to 1 Mo (×2)", "HCl*": "it lies clear of the slab"}, "along_the_path": {"before": {"eV_against_the_top_on_the_structures_mesh": -1.6, "parting_B1–H3_Å": 1.27, "forming_H3–Cl5_Å": 2.48, "bonded": "B to 4 Mo; H to 1 Mo (×2); H to 2 Mo; Cl to 2 Mo"}, "top": {"eV_against_the_top_on_the_structures_mesh": 0.0, "parting_B1–H3_Å": 1.94, "forming_H3–Cl5_Å": 1.37, "bonded": "B to 4 Mo; H to 1 Mo; H to 2 Mo"}, "after": {"eV_against_the_top_on_the_structures_mesh": -0.59, "parting_B1–H3_Å": 3.89, "forming_H3–Cl5_Å": 1.3, "bonded": "B to 4 Mo; H to 1 Mo (×2)"}}, "at_the_top": {"bonds_to_the_slab_Å": {"B1–Mo(s)": [2.23, 2.23, 2.28, 2.43], "H2–Mo(s)": [2.04], "H4–Mo(s)": [2.09, 2.13]}, "own_bonds_Å": {"B1–H2": 1.26, "B1–H4": 1.35, "H3–Cl5": 1.37}, "bader_charge_e": -0.91, "bader_charges_e": {"B1": 0.1, "H2": -0.51, "H3": 0.26, "H4": -0.41, "Cl5": -0.35}, "work_function_eV": {"the_layer_alone": 5.08, "with_it": 5.06}, "wavenumbers_cm-1": "135i 52 82 203 284 362 476 523 548 566 776 961 1496 1888 2106", "to_the_nearest_spectators_Å": ["H2–Cl(l) 3.03", "H4–Cl(l) 3.11", "Cl5–Cl(l) 3.38"], "structure_Å": "B1 0.00 0.00 0.13; H2 0.81 0.61 0.88; H3 -0.13 -0.89 1.84; H4 -1.30 0.24 0.41; Cl5 -0.64 -1.54 2.93; Mo(s) -1.48 0.73 -1.66; Mo(s) 0.57 -1.16 -1.75; Mo(s) 1.51 1.26 -0.92; Mo(s) -1.30 -1.81 0.00; Cl(l) 0.02 3.47 1.49; Cl(l) -3.92 1.08 1.86; Cl(l) -3.19 -2.97 1.22"}}, "notes": ["HCl* is bound differently on the clean face (Cl to 2 Mo), so the two faces' values are of unlike states."], "doubts": ["Some of these results are doubtful; see the notes after them."], "notes_on_the_results": {"doubts": ["In rev-vdW-DF2 3 of 4 starts of HCl* on the clean face didn't stay as they were. The lowest of those became Cl* + H*, 2.75 eV below the given state, which may be short-lived."]}, "run_times": ["a search for a fragment's layers with the learned potential PET-MAD (84 atoms): 1,745 s on 16 vCPUs (AMD EPYC).", "anneals by molecular dynamics, and relaxations with a learned potential, and not DFT (74 atoms): 164 s on one shared H100.", "relaxations with a learned potential, and not DFT (74 atoms): 1 s on one shared H100.", "rev-vdW-DF2 relaxation of a slab in our DFT code, 5 runs (74 atoms): 55 to 108 s each on 16 vCPUs (AMD EPYC).", "rev-vdW-DF2 single point on a slab in our DFT code, with a search for lower electronic states, 3 runs (74 to 79 atoms): 23 to 684 s each on 16 vCPUs (AMD EPYC).", "a search for a fragment's poses with the learned potential PET-MAD (70 atoms): 90 s on 16 vCPUs (Intel Xeon).", "a search for a step's saddles with the learned potential PET-MAD, 2 runs (71 to 79 atoms): 1,078 to 3,860 s each on 16 vCPUs (AMD EPYC, Intel Xeon).", "a search for a fragment's poses among spectators with the learned potential PET-MAD (78 atoms): 245 s on 16 vCPUs (Intel Xeon).", "rev-vdW-DF2 search for a saddle and its ends in our DFT code, with the learned potential PET-MAD choosing the steps (79 atoms): 1,613 s on 16 vCPUs (Intel Xeon).", "r²SCAN+rVV10 single point on a slab in our DFT code, with a search for lower electronic states, 2 runs (74 to 79 atoms): 201 to 361 s each on 16 vCPUs (AMD EPYC, Intel Xeon).", "optB88-vdW single point on a slab in our DFT code, with a search for lower electronic states, 2 runs (74 to 79 atoms): 74 to 78 s each on 16 vCPUs (AMD EPYC).", "RPBE single point on a slab in our DFT code, with a search for lower electronic states, 2 runs (74 to 79 atoms): 59 to 65 s each on 16 vCPUs (AMD EPYC).", "rev-vdW-DF2 force constants of an adsorbate by finite differences in our DFT code (79 atoms): 562 s on 16 vCPUs (AMD EPYC)."]}